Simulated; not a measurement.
{"formula": "ScPt5Zn4", "space_group": "P4/mmm", "property": "Bader charges", "method": {"name": "r²SCAN, with Bader's analysis of the density", "program": "our DFT code", "known_error": "In our tests on over 100 crystals, our DFT code's and VASP's mean charges of an element differed by 0.01 e in the median, and by about 0.3 e at most, in perchlorates, where our DFT code's match a calculation with all the electrons."}, "notes": ["Sites are numbered by element in the order of the structure's list, and are given only where an element's atoms differ by 0.05 e or more.", "A Bader charge is not an oxidation state: in a salt it's usually smaller, and in an alloy it also counts how the atoms share the space.", "Our own script averages the atoms' charges, and gives any maximum of the density on a bond between two like atoms of a non-metal or metalloid to those atoms.", "Electrons between the atoms, as in an electride, count as an atom's unless the density has a maximum there.", "The values leave out spin–orbit coupling."], "values": {"mean_charges_e": {"Sc": 1.62, "Pt": -0.85, "Zn": 0.66}, "charges_of_unlike_sites_e": {"Pt1": -0.69, "Pt2": -1.1, "Pt3": -0.69}, "mean_basin_volumes_Å3": {"Sc": 9.7, "Pt": 19.4, "Zn": 10.2}}, "structure": {"cell": {"a": 2.924, "c": 17.226}, "sites": [["Sc", "1a", 0, 0, 0], ["Pt", "1d", 0.5, 0.5, 0.5], ["Pt", "2h", 0.5, 0.5, 0.1108], ["Pt", "2h", 0.5, 0.5, 0.3054], ["Zn", "2g", 0, 0, 0.2099], ["Zn", "2g", 0, 0, 0.4031]], "relaxed_in": "r²SCAN", "starting_structure": "a calculated one from the Alexandria database"}, "ground_state": {"method": "r²SCAN", "program": "our DFT code", "energy_above_hull_meV_per_atom": 55, "magnetic_order": "none"}, "run_times": {"this_property": ["Our DFT code, r²SCAN single point with Bader charges (10 atoms, 576 k-points): 29 s on 4 vCPUs (AMD EPYC)."]}}